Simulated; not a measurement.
{"formula": "AgTaTeO6", "space_group": "P-31c", "property": "Seebeck coefficient against doping and temperature", "of": {"carriers": "electrons"}, "method": {"name": "Boltzmann equation at a constant relaxation time, on HSE06's bands with spin–orbit coupling, as our own script fitted them to its levels and r²SCAN's", "program": "The DFT code and BoltzTraP2 26.3.1", "known_error": "In our only tests with gaps over 1 eV in r²SCAN, on three oxides and TiCoSb, whose gaps reach 2.2 eV, it fell short of all 14 measured coefficients, typically by a third. Our checks add no k-points between the lines that a note describes, so a value can occasionally be off by several times what they show, above all where many bands cross near an edge, as in a supercell."}, "notes": ["Each mass is that of one parabolic band with as many electrons and the same conductivity or Seebeck coefficient.", "While one sign of carrier conducts, the coefficient depends on how the relaxation time changes with energy, and not on its length. The second set of values has scattering in proportion to the density of states, which in doped crystals missed measurements by more, nearly always falling short, and sometimes had the wrong sign.", "The highest power factor is sought among the dopings of 10¹⁷ to 10²¹ per cm³ that give the coefficient the carriers' own sign, and leave the Fermi level within 0.5 eV of the gap.", "Doping only moves the Fermi level in the static crystal's bands, which is crude at 10²¹ per cm³. Phonon drag and polarons are left out, and whether the crystal can be so doped or so heated isn't calculated.", "The remaining notes are on the crystal's structure and ground state.", "r²SCAN puts Cu's and Ag's filled d levels too high, so such a compound's gap is typically 0.8 to 1.5 eV too narrow, and can close."], "caution": "Some of these results are doubtful; see the notes after them.", "structure": {"cell": {"a": 5.292, "c": 10.195}, "sites": [["Ag", "2b", 0, 0, 0], ["Ta", "2c", "1/3", "2/3", 0.25], ["Te", "2d", "2/3", "1/3", 0.25], ["O", "12i", 0.0089, 0.3876, 0.6446]], "relaxed_in": "r²SCAN", "starting_structure": "a calculated one from the Alexandria database"}, "values": {"net_doping_per_cm3": [1e+18, 1e+19, 1e+20, 1e+21], "seebeck_coefficient_microvolt_per_K": {"300 K": [-538, -342, -160, -26], "600 K": [-616, -418, -222, -52], "900 K": [-654, -456, -259, -75]}, "seebeck_coefficient_with_scattering_by_density_of_states_microvolt_per_K": {"300 K": [-462, -271, -128, -19], "600 K": [-579, -383, -198, -39], "900 K": [-628, -430, -237, -57]}, "seebeck_coefficient_by_axis_microvolt_per_K": {"a": {"300 K": [-540, -344, -161, -26], "600 K": [-617, -419, -223, -52], "900 K": [-655, -457, -259, -75]}, "c": {"300 K": [-445, -248, -65, null], "600 K": [-517, null, null, null], "900 K": [null, null, null, null]}}, "conductivity_over_relaxation_time_1e18_per_ohm_m_s": {"300 K": [0.042, 0.42, 4.1, 34], "600 K": [0.04, 0.39, 3.9, 33], "900 K": [0.037, 0.37, 3.7, 31]}, "conductivity_over_relaxation_time_by_axis_1e18_per_ohm_m_s": {"a": {"300 K": [0.062, 0.62, 6.1, 50], "600 K": [0.059, 0.59, 5.8, 49], "900 K": [0.056, 0.56, 5.5, 47]}, "c": {"300 K": [0.0028, 0.026, 0.14, null], "600 K": [0.0012, null, null, null], "900 K": [null, null, null, null]}}, "fermi_level_above_the_conduction_band_bottom_eV": {"300 K": [-0.09, -0.03, 0.05, 0.28], "600 K": [-0.24, -0.12, 0.01, 0.28], "900 K": [-0.41, -0.23, -0.04, 0.27]}, "conductivity_mass_in_electron_masses": {"300 K": [0.66, 0.67, 0.69, 0.84], "600 K": [0.71, 0.71, 0.73, 0.86], "900 K": [0.76, 0.76, 0.77, 0.9]}, "seebeck_mass_in_electron_masses": {"300 K": [1.4, 1.4, 1.4, 0.87], "600 K": [1.3, 1.3, 1.3, 0.88], "900 K": [1.2, 1.2, 1.1, 0.87]}, "highest_power_factor_over_relaxation_time_1e10_W_per_m_K2_s": {"300 K": 10, "600 K": 21, "900 K": 30}, "doping_at_that_power_factor_per_cm3": {"300 K": 1e+20, "600 K": 2e+20, "900 K": 3e+20}, "seebeck_coefficient_at_that_power_factor_microvolt_per_K": {"300 K": -154, "600 K": -169, "900 K": -172}, "gap_of_these_bands_eV": 2.26}, "ground_state": {"method": "r²SCAN", "program": "dft", "energy_above_hull_meV_per_atom": 36, "magnetic_order": "none"}, "notes_on_the_results": {"notes": ["The bands are r²SCAN's, corrected by a fit to HSE06's own levels at 38 k-points. Near the edges the fit misses a point that is left out of it by about 2 meV, on average.", "The bands have a gap of 2.26 eV, against a gap of 1.07 eV in r²SCAN with spin–orbit coupling.", "Within 0.3 eV of their bottom, the conduction bands have minima at Γ (one valley) and at Γ (one valley, 0.04 eV higher).", "The sums count the calculated bands' states within 1.2 eV of the band edges, with BoltzTraP2's limit on the Fermi function's argument (fd._FD_XMAX) set to 60. For the second set, our script finds the mean squared velocity at each energy in bins of 0.005 meV, on up to eight randomly shifted k-meshes.", "BoltzTraP2 interpolated the bands from 232 k-points that symmetry leaves distinct, and misses further points near the edges by about 3 meV. The crystal's lattice planes lie up to 10.2 Å apart, so each k-point near a band edge was put on a line of 16 across the zone, at right angles to those planes. As a check, the sums were repeated with lines of half as many, and with a Fourier series that is smoother from one line to the next, each time with other random shifts. That changes the given tables of Seebeck coefficients and conductivities by 1% or less, with a coefficient's size taken as at least 86 μV/K and at most 500. The values along an axis are null wherever it conducts under 2% as well as the best, since the fit's errors of a few meV can exceed the bands' own dispersion along it.", "The values without an axis are for grains of all orientations side by side. It can conduct under 5% as well along c as it does at best, so the coefficient there is of little use."]}, "run_times": {"this_property": ["r²SCAN+SOC single point with band energies, 4 runs (18 atoms, 48 k-points): from 8 s (bands at 8 k-points) to 2.1 min (bands at 91 k-points) on 16 vCPUs, summing to 2.9 min.", "Gaussian-process model of a hybrid's correction to the bands, 3 runs: 1 to 2 s each on 4 vCPUs (AMD EPYC), summing to 5 s.", "HSE06+SOC single point with band energies, 5 runs (18 atoms, 32 k-points, bands at 6 k-points, light settings): 2.2 to 2.9 min each on 32 vCPUs (Intel Xeon), summing to 13 min.", "r²SCAN+SOC single point with band energies, 2 runs (18 atoms, 48 k-points): 60 s (bands at 76 k-points) and 66 s (bands at 77 k-points) on 16 vCPUs (Intel Xeon).", "BoltzTraP2, band interpolation and Boltzmann transport, 3 runs (18 atoms, 8 bands): from 14 s (128 irreducible k-points) to 16 s (232 irreducible k-points) on 4 vCPUs (AMD EPYC), summing to 45 s.", "BoltzTraP2, band interpolation and search for valleys (18 atoms, 8 bands, 85 irreducible k-points): 4 s on 4 vCPUs (AMD EPYC).", "Together these used 8.1 vCPU-hours."]}}